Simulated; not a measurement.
{"formula": "MgCd2ZnO4", "space_group": "Imma", "property": "point defect", "of": {"defect": "N on O's site", "site": ["O", "8i", 0.2314, 0.25, 0.4894]}, "method": {"name": "DD-RSH-CAM supercell at one k-point, with the atoms held where r²SCAN left them after a search in PBEsol, and corrected for its size", "program": "VASP 6.6.1, with our DFT code for the band gap and the permittivities, and pydefect 0.10.1 for the correction", "known_error": "Four deep acceptors' levels were 0.4 to 1.2 eV deeper than measured."}, "notes": ["Charges from +1 to −1 were calculated, in a supercell of 96 atoms whose images lie 11.0 Å apart. There, at one mean-value k-point, away from Γ, VASP relaxed eleven defect structures with PBEsol, and then, with r²SCAN, the best at each charge that the defect held. A relaxation stops, often at its first step in the second functional, once it is predicted to gain under 4 meV more in the first or 8 meV in the second, and that gain is counted. One that runs out of steps may have up to 50 meV left. The size correction (after Kumagai and Oba) uses a static permittivity of 17.7 to 18.5 by axis. Of two sites it is on the one that is lowest at a charge of −1, by 0.18 eV in PBEsol. Its other charges were started only there, and on another site its levels may differ.", "VASP then ran DD-RSH-CAM on four of the defect's structures and on the perfect cell, with the atoms held. Those are the states that were stable in r²SCAN or might become so, and the hybrid hasn't tested any other charge. The valence-band top is the perfect cell's highest level, moved by r²SCAN's step from its k-point to the true top, and the gap of 2.9 eV is DD-RSH-CAM's by our DFT code. DD-RSH-CAM's share of exact exchange falls from 100% at short range to 21% at long range, which is the inverse of the crystal's electronic permittivity, and is half way between at 0.3 Å.", "Each charge's spin was chosen at a k-point that splits degenerate levels, and in PBEsol unless another came close there, so a higher one may be the true one. Only the nearest neighbours are listed, so longer bonds may be left out.", "In our tests on nine oxides of Zn, Cd or main-group metals, DD-RSH-CAM's gap was always wider than the measured one, by 0.7 eV on average. So this gap may be too wide, and levels may lie nearer one edge or both than is given.", "The remaining notes are on the crystal's structure and ground state.", "The gap of an oxide of Zn, Cd, In or tetravalent Sn in r²SCAN is often half the real one."], "caution": "Some of these results are doubtful; see the notes after them.", "values": {"host_band_gap_eV": 2.9, "stable_charges": [1, 0, -1], "transition_levels": [{"charges": "+1/0", "above_valence_band_eV": 1.27, "below_conduction_band_eV": 1.63}, {"charges": "0/-1", "above_valence_band_eV": 1.82, "below_conduction_band_eV": 1.08}]}, "structure": {"cell": {"a": 6.327, "b": 6.345, "c": 8.975}, "sites": [["Mg", "4c", 0.25, 0.25, 0.25], ["Cd", "4a", 0, 0, 0], ["Cd", "4d", 0.25, 0.25, 0.75], ["Zn", "4b", 0, 0, 0.5], ["O", "8h", 0, 0.0206, 0.2577], ["O", "8i", 0.2314, 0.25, 0.4894]], "relaxed_in": "r²SCAN", "starting_structure": "a calculated one from the Alexandria database"}, "ground_state": {"method": "r²SCAN", "program": "our DFT code", "energy_above_hull_meV_per_atom": 77, "magnetic_order": "none"}, "notes_on_the_results": {"notes": ["As the Fermi level rises through the gap, the defect's charge goes from +1 to 0, then −1. (+1/0) lies 1.27 eV above the valence-band top and 1.63 eV below the conduction-band bottom. (0/−1) lies 1.82 eV above the valence-band top and 1.08 eV below the conduction-band bottom.", "Counting from the valence-band top, the study from r²SCAN's energies, in HSE06's gap of 1.9 eV, has (+1/0) at 0.91 eV; (0/−1) at 1.28 eV. That puts (+1/0) 1.01 eV and (0/−1) 0.64 eV below HSE06's conduction-band bottom.", "At a charge of −1, it has 2 Zn at 2.07 Å, 1 Mg at 2.19 Å and 3 Cd at 2.28 Å, where O had 1 Mg at 2.15 Å, 2 Zn at 2.16 Å and 3 Cd at 2.33 Å. At a charge of 0, with one unpaired electron and 61% of the atoms' spin on one N, it has 2 Zn at 2.15 Å, 1 Mg at 2.22 Å and 3 Cd at 2.33 Å, where O had 1 Mg at 2.15 Å, 2 Zn at 2.16 Å and 3 Cd at 2.33 Å. At a charge of +1, with two unpaired electrons and 58% of the atoms' spin on one N, it has 2 Zn at 2.17 Å, 1 Mg at 2.23 Å and 3 Cd at 2.38 Å, where O had 1 Mg at 2.15 Å, 2 Zn at 2.16 Å and 3 Cd at 2.33 Å.", "At a charge of +1, DD-RSH-CAM leaves a force of 1.0 eV/Å, net of any in the perfect cell, on an atom, so that state might gain up to some tenths of an eV by relaxing."]}, "run_times": {"this_property": ["Our DFT code, r²SCAN DFPT permittivity and Born charges with their ground state (16 atoms, 5×5×5 k-mesh, 7×7×7 k-mesh for the density and further k-points of its own for the field's response): 1.7 min on 16 vCPUs (AMD EPYC).", "Our DFT code, RPA@r²SCAN dielectric matrix at one q-point with its ground state (16 atoms, 4 k-points, 751 empty bands, 150 eV screening cutoff): 25 s on 16 vCPUs (Intel Xeon).", "Our DFT code, DD-RSH-CAM single point (16 atoms, 75 k-points): 58 s on 16 vCPUs (Intel Xeon).", "Our DFT code, DD-RSH-CAM's screened stand-in single point with band energies, 2 runs (16 atoms, 75 k-points): 1.9 min (bands at 1 k-point) and 3.6 min (bands at 3 k-points) on 16 vCPUs (Intel Xeon).", "Our DFT code, r²SCAN single point (16 atoms, 4×4×4 k-mesh): 14 s on 4 vCPUs (Intel Xeon Platinum 8488C).", "Our DFT code, HSE06 single point with band energies, 2 runs (16 atoms, 75 k-points): 45 s (bands at 3 k-points) and 59 s (bands at 1 k-point) on 16 vCPUs (AMD EPYC).", "Our DFT code, r²SCAN single point with band energies (16 atoms, 5×5×5 k-mesh, bands at 4 k-points): 6 s on 16 vCPUs (AMD EPYC).", "Our DFT code, r²SCAN DFPT Γ-point phonons, permittivity and Born charges with their ground state (16 atoms, 5×5×5 k-mesh, 7×7×7 k-mesh for the density and further k-points of its own for the field's response): 96 s on 16 vCPUs (AMD EPYC).", "pydefect, finite-size charge corrections, 20 runs: 2 to 4 s each on 4 vCPUs, summing to 49 s.", "Its runs, timed or not, include those on the perfect crystal, and the semilocal search for the defect's structures."]}}